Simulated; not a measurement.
{"formula": "Nb", "space_group": "Im-3m", "property": "a first look at the mean thermal expansion and, from orthorhombic up, each axis's", "method": {"name": "quasi-harmonic phonons in a learned potential, starting from the crystal as relaxed in r²SCAN", "program": "the learned potential PET-OMAD", "settings": {"potential": "PET-OMAD"}, "run_in": "PET-OMAD", "by_quantity": ["bulk modulus: PET-OMAD, Reuss's bound at 300 K, on a structure that the potential relaxed and DFT didn't", "Grüneisen parameter, linear thermal expansion: PET-OMAD, quasi-harmonic to first order, on a structure that the potential relaxed and DFT didn't, at 300 K", "heat capacity: PET-OMAD, quasi-harmonic to first order, at constant pressure, on a structure that the potential relaxed and DFT didn't, at 300 K", "mean linear thermal expansion: PET-OMAD, quasi-harmonic to first order, on a structure that the potential relaxed and DFT didn't"], "in_general": "The potential, not DFT, relaxes the crystal, whose phonons are calculated with it pulled and pushed. Grüneisen's relation gives the expansion, at the volume of 0 K. A potential's phonons can change erratically with strain. Which axis expands most is often wrong. The potential gives the forces and stresses. Our own scripts relax the crystal and take its compliance and force constants by finite differences, phonopy interpolates those, and the scripts sum over the modes.", "caveats": ["This first-order formula was chosen here over the full quasi-harmonic one because it matched measured expansions better, and this crystal may have been among those compared."]}, "structure": {"cell": {"a": 3.302}, "sites": [["Nb", "2a", 0, 0, 0]], "relaxed_in": "r²SCAN", "starting_structure": "a measured one from the Crystallography Open Database"}, "values": {"mean_linear_thermal_expansion_at_300_K_by_a_learned_potential_in_10⁻⁶/K": 8.3, "mean_linear_thermal_expansion_from_300_to_1000_K_by_a_learned_potential_in_10⁻⁶/K": 8.6, "mean_Grüneisen_parameter_at_300_K_by_a_learned_potential": 1.62, "thermal_pressure_coefficient_at_300_K_by_a_learned_potential_in_MPa/K": 3.67, "Reuss_bulk_modulus_at_300_K_by_a_learned_potential_in_GPa": "144.9 (and 147.9 at 0 K without vibrations)", "heat_capacity_at_constant_pressure_at_300_K_by_a_learned_potential_in_J/(K·mol_of_atoms)": 24.3, "thermal_expansion_along_a_at_300_K_by_a_learned_potential_in_10⁻⁶/K": 8.3, "thermal_expansion_along_b_at_300_K_by_a_learned_potential_in_10⁻⁶/K": 8.3, "thermal_expansion_along_c_at_300_K_by_a_learned_potential_in_10⁻⁶/K": 8.3}, "notes_on_the_results": {"notes": ["Thermal expansion, quasi-harmonic to first order, in the learned potential PET-OMAD, which learned PBEsol. The potential itself relaxed the crystal, to 17.55 Å³ per atom, and every value here is for that structure, which DFT didn't relax. The phonons are on a dense mesh, with the crystal pulled and pushed a little. It leaves out electrons, spins, defects, melting and other changes of phase, and any anharmonicity beyond the modes' shift with strain.", "At 300 K the mean linear coefficient is 8.3 × 10⁻⁶/K. The mean coefficient is 6.2 at 100 K, 7.9 at 200 K, 8.5 at 400 K, 8.5 at 500 K, 8.6 at 700 K, 8.6 at 1000 K and 8.6 at 1300 K, and averages 8.6 from 300 to 1000 K. The modes and the stiffness are kept as at 0 K, so a real crystal's coefficient usually rises further when hot.", "At 300 K the coefficient is the mean Grüneisen parameter, 1.62, times the heat capacity, 2.27 J/(K cm³), over three times the bulk modulus, 146.9 GPa by Reuss's bound, all at the volume that zero-point motion gives at 0 K. The first two multiply to the thermal pressure coefficient, by which the pressure rises at fixed volume: 3.67 MPa/K.", "The lowest third of the modes, at 91 cm⁻¹ on average, have a Grüneisen parameter of 1.43, and add 2.5 × 10⁻⁶/K to the mean coefficient. For the middle third (134 cm⁻¹) those are 1.57 and 2.7, and for the highest (181 cm⁻¹) 1.87 and 3.1.", "Zero-point motion changes the static crystal's volume by +0.26%, and warming to 300 K by a further +0.55%. That takes the bulk modulus from the static crystal's 147.9 GPa to 144.9. The heat capacity at 300 K is 24.0 J/(K·mol of atoms) at constant volume, and 24.3 at constant pressure."]}, "run_times": {"this_calculation": ["The learned potential PET-OMAD, relaxation (1 atom): 10 s on 4 vCPUs (AMD EPYC).", "The learned potential PET-OMAD, relaxation, and quasi-harmonic phonons in supercells (1-atom unit cell): 23 s on 4 vCPUs (AMD EPYC).", "Together these used 2.2 vCPU-minutes."]}}